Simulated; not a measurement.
{"formula": "CuS", "space_group": "P6_3/mmc", "property": "the optical frequencies, with the atoms that move in each", "method": {"name": "lattice dynamics at Γ, starting from the crystal as relaxed in r²SCAN", "program": "our DFT code", "run_in": "r²SCAN", "as_run": ["Our DFT code calculated the vibrations at Γ by perturbation theory in r²SCAN, for the relaxed crystal."], "in_general": "The harmonic frequencies at the zone centre of the primitive cell are calculated in the ground state's own method and magnetic order, for a metal or an insulator. They leave out the longitudinal shift, anharmonicity and the rest of the zone, so they can't show that a crystal is stable. Against 15 or more crystals' measurements, r²SCAN's and HSE06's highest frequency was typically 2 or 3% off, more if soft. Our DFT code gives the force constants, or VASP the forces on displaced atoms, from which our own scripts take them. The scripts impose the crystal's symmetry and the acoustic sum rule, and find the modes."}, "notes": ["Our DFT code calculated the vibrations at Γ by perturbation theory in r²SCAN, for the relaxed crystal."], "caution": "Some of these results are doubtful; see the notes after them.", "values": {"lowest_optical_vibration_at_Γ_in_cm⁻¹": -10, "highest_vibration_at_Γ_without_the_longitudinal_shift_in_cm⁻¹": 450}, "structure": {"cell": {"a": 3.771, "c": 16.34}, "sites": [["Cu", "2c", "1/3", "2/3", 0.25], ["Cu", "4f", "1/3", "2/3", 0.6071], ["S", "2d", "1/3", "2/3", 0.75], ["S", "4e", 0, 0, 0.0643]], "relaxed_in": "r²SCAN", "starting_structure": "a measured one from the Crystallography Open Database"}, "notes_on_the_results": {"notes": ["Optical vibrations at Γ in cm⁻¹, each with the element that has the largest share of its kinetic energy: 10i (×2, 68% Cu), 9 (×2, 69% Cu), 27 (×2, 68% Cu), 33 (92% Cu), 33 (99% Cu), 64 (×2, 78% Cu), 66 (×2, 78% Cu), 107 (87% Cu), 114 (77% Cu), 147 (100% Cu), 199 (64% S), 214 (77% S), 239 (×2, 68% S), 239 (×2, 68% S), 262 (×2, 78% S), 263 (×2, 78% S), 268 (86% S), 281 (95% S), 357 (×2, 67% S), 358 (×2, 67% S), 448 (100% S), 450 (100% S).", "The lowest frequency is too near zero to tell whether the crystal would distort, since for such a vibration a real one under 38 cm⁻¹ can't be told from an imaginary one.", "By site, the lowest vibration's kinetic energy is 64% Cu1 and 31% S1.", "With an imaginary vibration, no element's frequency in step with its copies is given, nor the root mean square of all."], "on_the_method": {"caveats": ["The lowest frequency is too near zero to tell whether the crystal would distort, since for such a vibration a real one under 38 cm⁻¹ can't be told from an imaginary one."]}}, "run_times": {"this_calculation": ["Our DFT code, r²SCAN DFPT Γ-point phonons with their ground state (12 atoms, 507 k-points): 6.0 min on 16 vCPUs (AMD EPYC)."]}}